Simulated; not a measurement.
{"formula": "GdY2PdPt2In3", "space_group": "Amm2", "property": "Mössbauer parameters", "of": {"nucleus": "155Gd"}, "method": {"name": "r²SCAN", "program": "dft", "known_error": "In our tests its isomer shifts missed 17 measured ones by 0.02 mm/s on average, of a range of 0.7."}, "notes": ["The parameters are for atoms at rest. Velocities are for the γ ray of 86.5 keV. The coupling is eQVzz, for the ground level's tabulated quadrupole moment Q of +1270 mb (Stone, IAEA, INDC(NDS)-0833, 2021).", "The isomer shift is against a source in SmPd₃, from the density at the nucleus by a straight line that is fitted to the measured shifts of 17 sites. Thirteen of those sites are in closely related silicides, and none is in an oxide. In our tests on three metals, Vzz was 0.4 to 1.6 times the measured one.", "Spin–orbit coupling is left out, which can move the gradients at and beside Gd, Pt and In. In our tests it moved some heavy elements' by next to nothing, and Bi's in Bi₂Se₃ by over half.", "The gradients are those of the magnetic state, whose order, uneven filling of the orbitals or slight distortion can give a site a gradient or an asymmetry that the structure's symmetry forbids.", "The remaining notes are on the crystal's structure and ground state.", "r²SCAN can choose the wrong magnetic order in a metal."], "caution": "The crystal's structure or ground state is in some doubt; see the notes after the results.", "values": {"sites": {"Gd": {"isomer_shift_mm_per_s": 0.35, "quadrupole_coupling_mm_per_s": 3.43, "Vzz_1e21_V_per_m2": 7.8, "asymmetry": 0.44, "Vzz_axis": "along c (towards a neighbouring Pd)"}}}, "structure": {"cell": {"a": 3.834, "b": 13.316, "c": 7.679}, "sites": [["Gd", "2a", 0, 0, 0], ["Y", "4d", 0, 0.2056, 0.3826], ["Pd", "2a", 0, 0, 0.5887], ["Pt", "4e", 0.5, 0.1668, 0.0884], ["In", "2b", 0.5, 0, 0.3326], ["In", "4e", 0.5, 0.1292, 0.7161]], "relaxed_in": "r²SCAN", "starting_structure": "a calculated one from the Open Quantum Materials Database"}, "ground_state": {"method": "r²SCAN", "program": "dft", "energy_above_hull_meV_per_atom": 1, "magnetic_order": "antiferromagnetic", "kind_of_order_is_decided_in_this_method": false}, "notes_on_the_results": {"notes": ["No hyperfine field is given, since in our tests at Eu and Gd its contact part was 3 to 8 times the whole measured field.", "The remaining notes are on the crystal's structure and ground state.", "The magnetic order is undecided, since the lowest states are too close to rank with confidence."]}, "run_times": {"this_property": ["r²SCAN single point with electric field gradients, 2 runs (18 atoms, spin-polarised): 2.8 min (245 k-points) and 18 min (560 k-points) on 16 vCPUs (Intel Xeon)."]}}